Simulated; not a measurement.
{"formula": "CaHfIrO6", "space_group": "P-31c", "property": "refractive index and optical absorption", "method": {"name": "r²SCAN by independent particles, moved to HSE06's gap, without excitons, local fields, phonons or spin–orbit coupling", "program": "dft", "known_error": "We have no test on magnets, and in our tests on 54 other crystals with direct gaps over 1.2 eV, it missed the refractive index measured below the gap by 3% on average."}, "notes": ["Spin–orbit coupling, which is left out, may change the gap and this spectrum.", "The onsets share the error of HSE06's gap. In our one test on a magnet of a 4d or 5d metal HSE06's gap was about 2 eV wider than the measured one, and in 44 magnetic insulators of 3d metals it missed by 0.7 eV on average.", "The remaining notes are on the crystal's structure and ground state.", "With spin–orbit coupling a gap in r²SCAN is usually too narrow, so it needn't be nearer the real one than the gap without.", "The magnetic orders were compared without spin–orbit coupling, which is strong on Ir, and can change which is lowest.", "r²SCAN can choose the wrong magnetic order, or give one to a crystal that really has none."], "caution": "Some of these results are doubtful; see the notes after them.", "values": {"refractive_index_at_long_wavelengths": 2.38, "electronic_permittivity": 5.68, "refractive_index_at_589_nm": 2.96, "refractive_index_at_589_nm_by_polarisation": {"across c": 3.11, "along c": 2.66}, "birefringence_at_long_wavelengths": 0.265, "birefringence_at_589_nm": 0.596, "abbe_number": null, "onset_of_direct_absorption_at_1_per_μm_eV": 2.1, "onset_above_band_gap_eV": 0.1, "onset_of_direct_absorption_at_10_per_μm_eV": 2.29, "direct_absorption_at_589_nm_per_μm": 1.0, "efficiency_of_an_ideal_solar_cell_0.5_μm_thick_by_direct_absorption_percent": 19.5}, "structure": {"cell": {"a": 5.295, "c": 9.89}, "sites": [["Ca", "2b", 0, 0, 0], ["Hf", "2c", "1/3", "2/3", 0.25], ["Ir", "2d", "2/3", "1/3", 0.25], ["O", "12i", 0.0209, 0.3739, 0.6412]], "relaxed_in": "r²SCAN", "starting_structure": "a calculated one from the Alexandria database"}, "ground_state": {"method": "r²SCAN", "program": "dft", "energy_above_hull_meV_per_atom": 69, "magnetic_order": "antiferromagnetic", "kind_of_order_is_decided_in_this_method": false}, "notes_on_the_results": {"notes": ["Every transition is moved up by 1.16 eV, which makes the least direct gap 2.06 eV, as in HSE06. The band gap in HSE06 is 2.00 eV, and without phonons nothing is absorbed between the two.", "The transition across r²SCAN's least direct gap is weak: its Kane energy 2|p|²/m is 0.01 eV, as a mean over polarisations (0.00 across c and 0.04 along c). No transition at that point up to 3.0 eV higher has a mean Kane energy of 1 eV.", "Some polarisation reaches 1 per μm at 2.08 eV, and at 2.16 eV all of them do, a spread of 0.08 eV. By axis, it is first reached at 2.11 eV across c and 2.09 eV along c.", "Up to 9 eV, the mean ε₂, smoothed by 0.1 eV, has 5 peaks, of which the lowest in energy and the most prominent are 5.9 at 2.5 eV, 6.4 at 3.8 eV, 5.2 at 7.4 eV and 5.1 at 8.3 eV.", "Light of 589 nm lies above the direct gap, so the index there is the real part of a complex one, which we haven't tested and which can change fast with the wavelength. The mean index doesn't rise from 656 nm to 486, where it is 2.71 and 2.58, so it has no Abbe number.", "Sunlight (AM1.5G) offers 14.6 mA/cm² above the band gap of 2.00 eV, of which a film 500 nm thick on a mirror, with no reflection at its front, absorbs 12.5 by direct transitions. With only the radiative loss of a perfect absorber with that gap, a film's efficiency would be 19.5%. That is as uncertain as the absorption near the edge.", "The shift exceeds the gap that it corrects, so the strength of the absorption near the edge is uncertain. Where that absorption is strong, the index is uncertain too, even at long wavelengths. In a magnet one shift for all transitions is crude, and those within an ion's own shell, which colour many such crystals, are missing. Its magnetic order, with its orbitals, has less symmetry than the given structure, and so adds to any difference between polarisations. Domains, or warmth, would average that part out. If p, d or f levels of Ir form a band edge, spin–orbit coupling mixes them, which can brighten a weak or forbidden transition, though not one that parity forbids, and can shrink the spread between polarisations.", "The order of its spins splits polarisations that the given structure makes alike, so the spread of the onsets is unsure, and the birefringence may owe something to that order.", "The remaining notes are on the crystal's structure and ground state.", "The magnetic order is undecided, since the states that were compared may fill their orbitals differently.", "The ground state's band edges weren't searched for again with spin–orbit coupling, so its gap with that may be too wide.", "Without a U, the gap in r²SCAN of a compound with moments on an open d shell can be several times too narrow."]}, "run_times": {"this_property": ["HSE06 single point with band energies (36 atoms, 16 k-points, bands at 8 k-points, spin-polarised): 88 s on 32 vCPUs (AMD EPYC).", "r²SCAN single point with independent-particle optics (36 atoms, 90 k-points, 45-point k-mesh for the optics, 343 bands, k·p interpolation between the k-points, spin-polarised): 2.5 min on 16 vCPUs (AMD EPYC).", "r²SCAN single point with independent-particle optics (36 atoms, 90 k-points, 1 k-point for the optics, 106 empty bands, spin-polarised): 66 s on 16 vCPUs (AMD EPYC).", "Together these used 1.7 vCPU-hours."]}}